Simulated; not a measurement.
{"film": "NiSi", "face": "NiSi(010)", "precursor": "NiCl2", "co_reactants": ["SiH4", "H2"], "about": "A calculated cycle of thermal atomic layer deposition (ALD), in growth on one face of the film itself, so it says nothing of nucleation on another material. Its values are calculated, and use a measurement only where they say so. The precursor and the process may never have been tried, and volatility wasn't calculated. * marks an adsorbed species, (g) a gas and (s) a solid. Formulas show which atoms are joined, and no multiple bonds.", "caveat": "In rev-vdW-DF2's tests of this slab with Cl, CO and an adatom, a finer k-mesh than the energies' moved an energy of adsorption by up to 0.01 eV (0.9%), a wider cell (where the site was the same) by 0.05 eV (3.9%), and more held layers by 0.03 eV (2.3%), where the percentages are of those energies' mean size. Large adsorbates in the wide cell also shift the top atoms sideways, by up to 0.5 Å, which those tests don't cover. ", "series": ["Thermal ALD on NiSi(010) with SiH4 and then H2, in which the metal's precursor changes", "Thermal ALD on NiSi(010) from NiCl2, in which the co-reactant changes", "Thermal ALD from NiCl2 and SiH4 and then H2, in which the film or its face changes"], "conditions": "NiCl2 at 10 Pa for 2 s, then SiH4 at 100 Pa for 10 s, then H2 at 100 Pa for 10 s, each followed by 5 s in vacuum. Single NiCl2 units are in equilibrium with larger molecules, which are taken to land as such units with no barrier.", "method": {"slab": "The slab was cut from the crystal at rev-vdW-DF2's lattice (a = 5.156, b = 3.364, c = 5.600 Å), and is 6.7 Å thick, with its lowest 40% of atoms held and Ni and Si outermost. In rev-vdW-DF2 its surface energy is 16% above that of the lowest face that was tried, (111), at chemical potentials midway between those of the film's equilibria with its two neighbouring solids.", "dft": "Plane-wave PAW DFT in our DFT code. Each adsorbed fragment and each step was calculated alone on a slab about 11 to 14 Å wide. Learned potentials proposed poses and paths, and rev-vdW-DF2 gave the structures and the adsorbates' harmonic vibrations. r²SCAN+rVV10, optB88-vdW and RPBE are single points on those. optB88-vdW is close kin to rev-vdW-DF2, so their agreement shows little. RPBE has no dispersion, and can leave a molecule unbound on those structures, which acts as a false barrier to its landing, so its kinetics means little for bulky precursors.", "network": "The steps were listed by rule: the loss of each ligand, the scissions of small fragments, chosen transfers of H and of ligands, and the ways to volatile products. A step outside that list may be faster. A metal complex or silane that any of our cycles doses is taken only in the pose in which it lands, even where a step makes it on the face. Some have a form that is lower by 0.2 to about 2 eV, so such a step can be far too slow.", "rates": "Harmonic transition-state theory, on the adsorbates' own modes less a saddle's lowest, with those under 50 cm⁻¹ raised to that, and ideal gases with their full entropy. There's no tunnelling, and equivalent paths count once. Diffusion and a molecule's landing in its adsorbed state are assumed to have no barrier. An atom joins or leaves a solid, with no barrier, as a bare adatom. On a flat face a lone one usually lies well above the solid, so the last ligand may leave more easily at a real step or island. A metal atom can also do so with one of the face's O, as at a kink, and in a further run with one halogen. Either can give etching, which may or may not be real. Where DFT's layers of a compound film's own elements, or of Al or Zn, gather into islands, atoms also pass straight between those and the solids, which can speed etching as well as growth, though a step's values are a lone adatom's. Other atoms first have to leave theirs.", "simulation": "Our own mean-field rate equations, with 15 sites a nm² and nothing fitted to measurements, ran from the clean face for up to 100 cycles. Residues can go on building up for thousands, so even a growth that isn't marked as still changing may later fall, or stop. By-products never return, one with a metal, Si or B but no C or H leaves no faster than its vapour pressure in that functional allows (where it isn't also a reactant, and the calculated solids and 100 Pa of O2 can make it up; RPBE's is often many powers of ten above the others', and can give false etching), and the face keeps its structure. In a cycle, residues stay on top and block the face, and a solid that their chemical potentials favour is only noted. The precursor was also run by itself, on the steps that all its cycles on this face share, and once more with its metal's carbides, nitrides, oxides and phosphides free to grow and one atomic layer of the film within reach. Any carbon of its own can also become graphite, with no barrier, in a third such run, and in no other. In those three its own O, and its N except on a nitride, are crowded as its other fragments are. No other solid has a surface of its own, so the model can miss the growth of an oxide that ends a real window. The cycles ended sooner only where they repeated exactly, or were very slow to integrate. Any others are marked as still changing if their deposit varied by over 5% plus 0.005 atoms a nm² in the last 30, unless they swing. A swing's mean can depend on the time steps. The metal and each calculated compound of the film's two elements can grow, with no barrier to nucleation or to mixing, though a bare metal atom reaches a compound only through its pure solid, and one atomic layer of the earlier film can react in each cycle, or in the whole of a reactant's run by itself. Many windows rest on that depth. Si or B that nothing takes up stays adsorbed, so its dose limits itself by assumption. Bare foreign adatoms that are under 1e-20 a site name no solid, unless the face also holds islands of them, or bare carbon chains.", "crowding": "A fragment's binding weakens as in DFT's layers of it, or of one with the same two or more atoms other than H, and steeply beyond the densest, which a small cell can make too sharp for a large ligand. Any other, and NH3, is raised by the layer's spreading pressure times its van der Waals footprint, and if it's volatile by at most its binding. Any attraction in DFT's layers is left out, unless single atoms gather into islands. A gas with a calculated vapour pressure counts as volatile above 1e-4 Pa, a sharp switch that can itself start or stop the growth. Only this cycle's own layers lend their curves, so another cycle on this face may crowd the same fragment differently. A molecule that may lie on top of the layer takes almost no room, so one that evaporates slowly can pile up past a layer. A metal complex's saddle is raised as its reactants are, and any other by the mean of its two sides. There are no hydrogen bonds between unlike species, so NH3 and H2O are hindered too much. In 5678 of our rev-vdW-DF2 calculations of a fragment or a saddle in a layer of another, made after this rule was chosen, the mean rise was 0.52 eV, and 0.80 eV by this rule, whose mean error was 0.50 eV (77% of the rises' mean size). 40% of those layers were of O, CO, Cl or F, and 75% on pure metals. A full layer can jam, since a step's products need their whole size in it, which can give a false lack of growth. Growth can be very sensitive to those sizes: making one residue 7% smaller cut one cycle's a hundredfold, and giving fragments that differ only in H their own sizes, in place of one, moved some onsets by over 200 K, in several functionals alike. The model also assumes that H crowds only H, that bare metal atoms crowd only each other, that a co-reactant's own O, N, halogen, Si, B, Al or Zn species crowd only each other (but for O beside a halide or oxide precursor), and that all the rest crowd each other. In DFT's layers those groups do crowd each other. The assumption stands in for a real layer's defects and for reactions on top of it, so the groups' amounts can add up to more than a real face holds. One further run has a single group."}, "checks_against_measurements": ["This model missed our pass mark against published processes (70% of each outcome right, and temperatures within 50 K, better than guessing their median and 75% in order). So did an earlier version, whose cases guided its changes. It ran at its own doses, on flat faces, and is fitted to no case, but wasn't built blind to any. Growth counted, self-limited or not, at any temperature that the paper tried, unless one foreign solid stayed favoured. The figures are rev-vdW-DF2's. Its new cases are too few for a pass. Of 6 processes that grew the metal, it grew it in 3, but all of those are just old cases with one more dose. In 6 that grew an oxide or a nitride, it grew no metal, but nothing else either. For 7 precursors, its temperatures of decomposition were a mean 219 K from the published ones (42% of the absolute temperature; +162 K with its sign), or 120 K (23%; +40 K) if their carbon can become graphite, against 85 K for guessing their median. Many of the published ones are only upper bounds, and one is disputed. On the old cases, which are no test of the changes, it grew the metal in 19 of the 24 that did (RPBE in 4, and rev-vdW-DF2 in 2 if every adsorbate crowds every other), and wrongly in 3 of the 11 that didn't. It was off by 78 K (16%; +58 K) in 18 lowest reported temperatures of growth, against 47 K for guessing, and by 267 K (50%; +255 K) in 8 of decomposition, or 126 K (24%; +37 K) with graphite, against 86 K. Temperatures outside 50 to 650 °C count as those ends, and without graphite 9 of the 15 precursors didn't decompose below 650 °C. Most of the processes that grew the metal burn the ligands of Ru, Rh or Ir, and none confirms the model's growth from a chloride, or of a silicide or an aluminide.", "The model also missed our pass mark on published processes for Co, Cu, Ni, Pt, W and four nitrides, with no silicide or aluminide among them. They were listed beforehand, but the model was then changed after runs on closely related cycles, and a few weren't calculated. In rev-vdW-DF2 it grew the metal in 13 of 15 that did (7 if every adsorbate crowds every other, and 4 in RPBE), though two of those were only a Cu precursor's own decomposition. The count stayed at 13 until more of nitrogen's steps were added, which made it 14, but that came after these results had been seen, so the gain is no test. It grew the metal in just 2 of 12 more that had been set aside as poorer tests. It grew a conducting nitride in 2 of 10 that did, and only from 450 °C. Of 28 that gave an oxide, another nitride or nothing, it wrongly grew the conductor in 11 (4 with that crowding), and nothing in 14. With O₂ or O₃ as the only co-reactant, all 12 processes of Co, Cu, Ni and W really gave oxides, but it gave the metal in 7. It was off by a mean 122 K (23% of the absolute temperature; +89 K with its sign) in 11 lowest reported temperatures of growth, most of all on the nitrides, against 79 K for guessing their median. In 11 temperatures of decomposition, many only bounds and none on Cu or Ni, it was off by 264 K (51%; +264 K), or 135 K (26%; +84 K) with graphite, against 66 K. Those figures count as 650 °C the 2 that didn't grow below that, and the 7 that didn't decompose (1 with graphite).", "Against the tabulated enthalpies of 26 whole reactions of 12 precursors (halides, carbonyls and RuO₄), for each molecule of precursor, the mean absolute error was 1.57 eV (47% of the mean size) in rev-vdW-DF2, 1.59 (47%) in r²SCAN+rVV10, 1.94 (57%) in optB88-vdW and 1.76 (52%) in RPBE. Every one was too far uphill in every method, so the methods' spread doesn't show this error. VASP repeated three of them in all but RPBE, and was a further 0.05 to 0.36 eV uphill (2% to 13% of the error). In rev-vdW-DF2, 93 differences between them of over 0.3 eV (5.1 on average) were 15% off, and 95% had the right sign. So rev-vdW-DF2 missed our pass mark (0.5 eV and 15%). For 3 that burn two precursors' ligands, the mean absolute error was 5.53 eV (8.9% of the mean size) in rev-vdW-DF2, 4.46 (7.1%) in r²SCAN+rVV10, 5.67 (9.1%) in optB88-vdW and 4.88 (7.8%) in RPBE. So rev-vdW-DF2 missed our pass mark (the same).", "Against 15 barriers of small molecules on Ru, Rh, Ir and NiAl, derived from measurements (three are those of functionals that match molecular beams, one of them RPBE), the mean absolute error was 0.41 eV (46% of the mean size) in rev-vdW-DF2, 0.50 (55%) in r²SCAN+rVV10, 0.35 (39%) in optB88-vdW and 0.16 (18%) in RPBE. On average rev-vdW-DF2 put the 7 from the gas 0.56 eV (77%) too low, the 5 splittings on the surface 0.29 eV (31%) too low and the 3 recombinations 0.28 eV (22%) too high. In rev-vdW-DF2, 29 differences between them of over 0.2 eV (0.87 on average) were 58% off, and 86% had the right sign. So rev-vdW-DF2 missed our pass mark (0.2 eV and 25%, with differences under 50% off and 85% right in sign). RPBE met it. Trends between faces are barely tested. No measured case had a halogen, a precursor or a large ligand, or was on Mo or a silicide.", "Against 9 binding energies of H, O and small molecules on Ru, Rh and Ir, derived from measurements, the mean absolute error was 0.33 eV (29% of the mean size) in rev-vdW-DF2, 0.49 (43%) in r²SCAN+rVV10, 0.33 (29%) in optB88-vdW and 0.29 (25%) in RPBE. In rev-vdW-DF2, all of them were too strong. RPBE's error is mostly that of NH₃ and two alkanes, which it binds too weakly or not at all. In rev-vdW-DF2, 7 differences between them of over 0.2 eV (0.61 on average) were 25% off, and 100% had the right sign. So rev-vdW-DF2 missed our pass mark (0.2 eV and 25%, with differences under 50% off and 85% right in sign). Trends between faces are barely tested. No measured case had a halogen, a precursor or a large ligand, or was on Mo or a compound."], "this_network": {"fragments": 23, "steps": {"with a saddle": 29, "with no saddle on their lowest proposed path": 1, "with an estimated top": 1, "dropped, since a fragment of theirs falls apart by itself": 1}, "layers": 7}, "how_steps_are_given": "Each functional's list is the reaction energy and the barrier (electronic, in eV), and log10 of the rate constant per second at 200, 300 and 400 °C. All are for the bare face, and count from reactants that lie apart, so crowding changes them. A rate is the constant times each reactant's coverage, and a landing's is for one site at its dose's pressure. The bonds and the prefactor are rev-vdW-DF2's, and the prefactor goes with the electronic barrier at 300 °C. The lists of fastest steps rank only scissions, chosen transfers and desorption, and not additions or most other reverse steps, which may be faster.", "cycle": {"simulation": "rev-vdW-DF2's at 150 °C", "outcome": "self-limited growth, off the film's composition; a dose converts or removes nearly all of the main solid within reach, so the amounts may depend on that assumed depth", "its last cycle's balance for each Ni atom, to two figures, without traces but with side reactions, which an endless supply of gas can make huge": "0.48 [NiCl2]2(g) + 2.6 SiH4(g) → NiSi2(s) + 0.35 SiCl4(g) + 0.22 SiCl2(g) + 0.052 SiH3Cl(g) + 5.2 H2(g)", "doubt": "On a real face they may stay, or react in another way.", "route": "One closed route along that cycle's net flows, for one unit of NiSi2. Others run beside it, so its net reaction needn't be the balance. On balance this route takes up no H2.", "net": {"reaction": "1/2 [NiCl2]2(g) + 5/2 SiH4(g) → NiSi2(s) + 1/2 SiCl4(g) + 5 H2(g)", "electronic energy, and free energy at 200, 300 and 400 °C with each gas at 1 bar, in eV": {"rev-vdW-DF2": [-3.9, -4.98, -5.17, -5.38], "r²SCAN+rVV10": [-3.61, -4.69, -4.88, -5.09], "optB88-vdW": [-3.49, -4.57, -4.76, -4.97], "RPBE": [-2.96, -4.04, -4.23, -4.44]}, "agreement": "The functionals agree on the sign at 300 °C, where they differ by up to 0.94 eV, or 20% of its mean size.", "by_other_methods": {"about": "Enthalpy at 298 K, partly from measurement. The gases and the solid's free atoms are in each method, in Gaussians, with rev-vdW-DF2's vibrations. The atoms condense by their elements' measured enthalpies of sublimation (CRC Handbook, 2000), and a compound forms from its elements in rev-vdW-DF2. It has no spin–orbit coupling, whose lowering of a heavy atom would put deposition further downhill. No rate or simulation uses it. Against the tabulated enthalpies of 12 reductions of gaseous halides and oxides by H₂, the mean absolute error was 0.46 eV (20% of the mean size) in ωB97M-V, 0.55 (23%) in ωB97M(2) and 0.35 (15%) in CCSD(T). So ωB97M-V missed our pass mark (0.5 eV and 15%). On the 26 reactions by which the slabs' methods were checked, the mean absolute error was 0.72 eV (21% of the mean size) in ωB97M-V, 0.85 (25%) in ωB97M(2) and 0.32 (9.4%) in CCSD(T). On the 3 that burn ligands, the mean absolute error was 1.68 eV (2.7% of the mean size) in ωB97M-V, 1.68 (2.7%) in ωB97M(2) and 0.32 (2.1%) in CCSD(T) (on the 1 that gave a value). No scored case had Rh or Ir. The double hybrid ωB97M(2) can break down on Ni and Co complexes: it gives 4.0 eV for Ni(CO)4 → Ni + 4 CO, over twice CCSD(T)'s 1.9. No scored case had Co.", "enthalpy_at_25_°C_eV": {"ωB97M-V": -3.52, "ωB97M(2)": -3.35}}}, "doses": [{"dose": "NiCl2", "sum": "1/2 [NiCl2]2(g) + 1/2 Si* → Ni* + 1/2 SiCl4(g)", "steps": [{"step": "[NiCl2]2(g) → 2 NiCl2*", "times": "1/2", "rev-vdW-DF2": [-6.62, 0.0, 3.5, 2.4, 1.1], "r²SCAN+rVV10": [0.0], "optB88-vdW": [-6.36, 0.0, 3.4, 2.2, 0.9], "RPBE": [-4.71, 0.0, 0.0, -1.1, -2.0]}, {"step": "NiCl2* → NiCl* + Cl*", "rev-vdW-DF2": [-0.52, 0.02, 12.1, 12.1, 12.2], "r²SCAN+rVV10": [-0.62, 0.05, 11.7, 11.8, 11.9], "optB88-vdW": [-0.56, 0.0, 12.4, 12.4, 12.4], "RPBE": [-0.51, 0.02, 12.0, 12.1, 12.1], "bonds_at_the_saddle": "Ni–Cl 2.88 Å", "log10_prefactor": 12.3}, {"step": "NiCl* → Ni* + Cl*", "rev-vdW-DF2": [-0.16, 0.11, 11.3, 11.5, 11.7], "r²SCAN+rVV10": [-0.2, 0.12, 11.2, 11.4, 11.6], "optB88-vdW": [-0.16, 0.14, 11.0, 11.3, 11.4], "RPBE": [-0.18, 0.14, 11.0, 11.2, 11.4], "bonds_at_the_saddle": "Ni–Cl 2.29 Å", "log10_prefactor": 12.5}, {"step": "Cl* + Si* → SiCl*", "times": "1/2", "rev-vdW-DF2": [-0.02, 0.46, 7.5, 8.4, 9.0], "r²SCAN+rVV10": [0.08, 0.62, 5.8, 7.0, 7.8], "optB88-vdW": [-0.05, 0.42, 7.9, 8.7, 9.3], "RPBE": [-0.17, 0.45, 7.6, 8.5, 9.1], "bonds_at_the_saddle": "Si–Cl 2.17 Å", "log10_prefactor": 12.4}, {"step": "SiCl* + Cl* → SiCl2*", "times": "1/2", "rev-vdW-DF2": [0.75, 4.2, 5.6, 6.6], "r²SCAN+rVV10": [0.32, 0.84, 3.2, 4.8, 5.9], "optB88-vdW": [0.3, 0.71, 4.6, 6.0, 6.9], "RPBE": [0.4, 0.84, 3.3, 4.9, 5.9], "bonds_at_the_saddle": "Si–Cl 2.30 Å", "log10_prefactor": 12.2}, {"step": "SiCl2* + Cl* → SiCl3*", "times": "1/2", "rev-vdW-DF2": [0.71, 0.81, 3.4, 4.9, 6.0], "r²SCAN+rVV10": [0.87, 0.99, 1.6, 3.4, 4.7], "optB88-vdW": [0.66, 0.83, 3.3, 4.8, 5.9], "RPBE": [0.67, 0.98, 1.7, 3.5, 4.8], "bonds_at_the_saddle": "Si–Cl 2.67 Å", "log10_prefactor": 12.1}, {"step": "SiCl3* + Cl* → SiCl4*", "times": "1/2", "rev-vdW-DF2": [1.26, 1.73, -6.0, -2.8, -0.6], "r²SCAN+rVV10": [1.45, 1.96, -8.6, -4.9, -2.3], "optB88-vdW": [1.21, 1.71, -5.9, -0.5], "RPBE": [0.81, 1.63, -5.0, -2.0, 0.1], "bonds_at_the_saddle": "Si–Cl 2.15 Å", "log10_prefactor": 12.4}, {"step": "SiCl4* → SiCl4(g)", "times": "1/2", "rev-vdW-DF2": [0.39, 0.39, 12.1, 12.6, 13.0], "r²SCAN+rVV10": [0.46, 0.46, 11.4, 12.1, 12.5], "optB88-vdW": [0.5, 0.5, 10.9, 11.6, 12.1], "RPBE": [-0.28, 0.0, 13.0, 13.1, 13.1], "log10_prefactor": 16.1}]}, {"dose": "SiH4", "sum": "Ni* + 5/2 SiH4(g) → NiSi2(s) + 5 H2(g) + 1/2 Si*", "steps": [{"step": "SiH4(g) → SiH4*", "times": "5/2", "rev-vdW-DF2": [-0.81, 0.0, 5.2, 5.1, 5.1], "r²SCAN+rVV10": [-0.99, 0.0, 5.2, 5.1, 5.1], "optB88-vdW": [-0.69, 0.0, 5.2, 5.1, 5.1], "RPBE": [-0.23, 0.0, 4.2, 3.9, 3.8]}, {"step": "SiH4* → SiH3* + H*", "times": "5/2", "rev-vdW-DF2": [-0.53, 0.13, 12.1, 12.3, 12.4], "r²SCAN+rVV10": [-0.65, 0.18, 11.6, 11.9, 12.1], "optB88-vdW": [-0.56, 0.14, 12.0, 12.2, 12.4], "RPBE": [-0.51, 0.16, 11.8, 12.0, 12.2], "bonds_at_the_saddle": "Si–H 2.22 Å", "log10_prefactor": 13.5}, {"step": "SiH3* → SiH2* + H*", "times": "5/2", "rev-vdW-DF2": [-0.71, 8.7, 9.4, 9.8], "r²SCAN+rVV10": [-0.95, 0.38, 9.1, 9.7, 10.1], "optB88-vdW": [-0.67, 0.48, 8.0, 8.8, 9.3], "RPBE": [-0.66, 0.47, 8.0, 8.8, 9.4], "bonds_at_the_saddle": "Si–H 2.10 Å", "log10_prefactor": 13.0}, {"step": "SiH2* → SiH* + H*", "times": "5/2", "rev-vdW-DF2": [-0.16, 0.15, 11.5, 11.7, 11.9], "r²SCAN+rVV10": [-0.13, 0.18, 11.1, 11.4, 11.6], "optB88-vdW": [-0.15, 0.17, 11.3, 11.5, 11.7], "RPBE": [-0.17, 0.16, 11.4, 11.6, 11.8], "bonds_at_the_saddle": "Si–H 1.89 Å", "log10_prefactor": 13.0}, {"step": "SiH* → Si* + H*", "times": "5/2", "rev-vdW-DF2": [-0.1, 0.12, 11.7, 11.8, 12.0], "r²SCAN+rVV10": [-0.2, 0.1, 11.9, 12.0, 12.1], "optB88-vdW": [-0.05, 0.16, 11.3, 11.5, 11.7], "RPBE": [-0.04, 0.22, 10.6, 10.9, 11.2], "bonds_at_the_saddle": "Si–H 1.96 Å", "log10_prefactor": 12.9}, {"step": "2 H* → H2*", "times": "5", "rev-vdW-DF2": [0.8, 1.15, 1.7, 3.8, 5.2], "r²SCAN+rVV10": [1.01, 1.35, -0.4, 2.0, 3.7], "optB88-vdW": [0.84, 1.24, 0.8, 3.0, 4.6], "RPBE": [0.77, 1.17, 1.5, 5.1], "bonds_at_the_saddle": "H–H 1.38 Å", "log10_prefactor": 13.9}, {"step": "H2* → H2(g)", "times": "5", "rev-vdW-DF2": [0.1, 0.1, 13.0, 13.1, 13.1], "r²SCAN+rVV10": [0.2, 0.2, 13.0, 13.1, 13.1], "optB88-vdW": [0.05, 0.05, 13.0, 13.1, 13.1], "RPBE": [-0.11, 0.0, 13.0, 13.1, 13.1], "log10_prefactor": 13.9}, {"step": "Ni* → Ni(s)", "reaction_energy_eV": {"rev-vdW-DF2": 0.43, "r²SCAN+rVV10": 0.46, "optB88-vdW": 0.39, "RPBE": 0.47}}, {"step": "1/2 Ni(s) + Si* → 1/2 NiSi2(s)", "times": "2", "reaction_energy_eV": {"rev-vdW-DF2": -0.22, "r²SCAN+rVV10": -0.22, "optB88-vdW": -0.22, "RPBE": -0.21}}]}]}, "competing_reactions": {"fastest_steps_of_each_reactant_and_ligand": {"NiCl2*": [{"step": "NiCl2* → NiCl* + Cl*", "values": "as above"}, {"step": "NiCl2* + Si* → NiCl* + SiCl*", "rev-vdW-DF2": [-0.54, 9.0, 9.6, 10.1], "r²SCAN+rVV10": [-0.54, 0.46, 7.7, 8.6, 9.2], "optB88-vdW": [-0.62, 0.25, 10.0, 10.4, 10.8], "RPBE": [-0.69, 0.33, 9.1, 9.8, 10.2], "bonds_at_the_saddle": "Ni–Cl 2.21 Å, Cl–Si 2.74 Å", "log10_prefactor": 12.6}, {"step": "NiCl2* + SiH3* → NiCl* + SiH3Cl*", "rev-vdW-DF2": [-0.02, 0.38, 8.1, 8.7, 9.2], "r²SCAN+rVV10": [-0.02, 8.5, 9.0, 9.4], "optB88-vdW": [-0.01, 0.42, 7.7, 8.4, 8.9], "RPBE": [-0.04, 0.48, 7.0, 7.9, 8.4], "bonds_at_the_saddle": "Ni–Cl 3.27 Å, Cl–Si 2.43 Å", "log10_prefactor": 12.1}, {"step": "NiCl2* → NiCl2(g)", "rev-vdW-DF2": [3.85, 3.85, -23.1, -16.1, -11.3], "r²SCAN+rVV10": [3.72, 3.72, -21.8, -15.0, -10.3], "optB88-vdW": [3.7, 3.7, -21.6, -14.9, -10.2], "RPBE": [2.68, 2.68, -10.8, -5.9, -2.5], "log10_prefactor": 17.7}], "SiH4*": [{"step": "SiH4* → SiH3* + H*", "values": "as above"}, {"step": "SiH4* → SiH4(g)", "rev-vdW-DF2": [0.81, 0.81, 7.8, 9.2, 10.1], "r²SCAN+rVV10": [0.99, 0.99, 5.8, 7.6, 8.8], "optB88-vdW": [0.69, 0.69, 9.0, 10.2, 11.0], "RPBE": [0.23, 0.23, 13.0, 13.1, 13.1], "log10_prefactor": 16.2}, {"step": "SiH4* + Cl* → SiH3* + HCl*", "rev-vdW-DF2": [1.03, 1.17, 1.2, 3.4, 4.9], "r²SCAN+rVV10": [1.17, 1.37, -0.9, 1.6, 3.4], "optB88-vdW": [1.02, 1.21, 0.8, 3.0, 4.6], "RPBE": [0.93, 1.2, 0.9, 3.1, 4.7], "bonds_at_the_saddle": "Si–H 2.77 Å, H–Cl 1.36 Å", "log10_prefactor": 13.6}], "H2*": [{"step": "H2* → H2(g)", "values": "as above"}, {"step": "H2* → 2 H*", "rev-vdW-DF2": [-0.8, 0.35, 9.9, 10.4, 10.8], "r²SCAN+rVV10": [-1.01, 0.33, 10.0, 10.5, 10.8], "optB88-vdW": [-0.84, 0.4, 9.4, 10.0, 10.4], "RPBE": [-0.77, 0.39, 9.4, 10.0, 10.4], "bonds_at_the_saddle": "H–H 1.38 Å", "log10_prefactor": 13.5}, {"step": "H2* + Cl* → HCl* + H*", "rev-vdW-DF2": [0.75, 0.85, 3.7, 5.1, 6.2], "r²SCAN+rVV10": [0.81, 0.89, 3.3, 4.8, 5.9], "optB88-vdW": [0.73, 0.87, 3.5, 5.0, 6.0], "RPBE": [0.67, 0.83, 3.9, 5.3, 6.3], "bonds_at_the_saddle": "H–H 1.16 Å, H–Cl 1.44 Å", "log10_prefactor": 12.6}]}, "the_precursor_alone": {"about": "One dose and purge of the precursor on the clean face at 400 °C, in rev-vdW-DF2's simulation.", "gases_given_off_less_taken_up_per_nm2": {"NiCl2(g)": -33, "Cl2(g)": 16, "SiCl4(g)": 7.5, "[NiCl2]2(g)": -0.13, "SiCl2(g)": 0.014}, "left_on_each_nm2": {"Ni*": 7.0, "Cl*": 0.9, "NiCl2*": 0.52}, "doubt": "For its gases to leave at 400 °C, the model's crowding has to weaken their binding: Cl2's by at least 2.2 eV. On a real face they may stay, or react in another way.", "one_of_its_routes": "NiCl2(g) → Ni(s) + Cl2(g)", "steps": [{"step": "NiCl2(g) → NiCl2*", "rev-vdW-DF2": [-3.85, 0.0, 3.4, 3.8, 3.8], "r²SCAN+rVV10": [-3.72, 0.0, 3.2, 3.8, 3.8], "optB88-vdW": [-3.7, 0.0, 3.5, 3.8, 3.8], "RPBE": [-2.68, 0.0, 3.9, 3.8, 3.8]}, {"step": "NiCl2* → NiCl* + Cl*", "values": "as above"}, {"step": "NiCl* → Ni* + Cl*", "values": "as above"}, {"step": "2 Cl* → Cl2(g)", "note": "No minimum was found for Cl2*, whose pieces stand for it.", "rev-vdW-DF2": [4.39, 4.39, -31.0, -23.0, -17.4], "r²SCAN+rVV10": [4.93, 4.93, -36.7, -27.7, -21.4], "optB88-vdW": [4.44, 4.44, -31.5, -23.4, -17.7], "RPBE": [3.76, 3.76, -24.2, -17.4, -12.6], "log10_prefactor": 15.7}, {"step": "Ni* → Ni(s)", "values": "as above"}]}, "by_thermodynamics": {"about": "Each reactant's most favourable overall reaction by itself or with the film, whatever its rate, among the calculated solids and this network's gases, by rev-vdW-DF2's free energy at 300 °C.", "NiCl2": {"reaction": "2 NiSi(s) + NiCl2(g) → 3/2 Ni2Si(s) + 1/2 SiCl4(g)", "electronic energy, and free energy at 200, 300 and 400 °C with each gas at 1 bar, in eV": {"rev-vdW-DF2": [-3.32, -2.82, -2.72, -2.62], "r²SCAN+rVV10": [-3.12, -2.62, -2.52, -2.42], "optB88-vdW": [-3.21, -2.71, -2.61, -2.51], "RPBE": [-2.79, -2.29, -2.2, -2.1]}, "agreement": "The functionals agree on the sign at 300 °C, where they differ by up to 0.52 eV, or 21% of its mean size."}, "SiH4": {"reaction": "NiSi(s) + SiH4(g) → NiSi2(s) + 2 H2(g)", "electronic energy, and free energy at 200, 300 and 400 °C with each gas at 1 bar, in eV": {"rev-vdW-DF2": [-0.23, -0.75, -0.85, -0.95], "r²SCAN+rVV10": [-0.29, -0.81, -0.91, -1.01], "optB88-vdW": [-0.08, -0.61, -0.7, -0.8], "RPBE": [-0.02, -0.54, -0.64, -0.74]}, "agreement": "The functionals agree on the sign at 300 °C, where they differ by up to 0.27 eV, or 35% of its mean size."}, "H2": "none"}, "decomposition_in_the_gas": {"method": "Single points in Gaussian bases in our DFT code, on PBE0-D3(BJ) structures, for the single steps that a search with the learned potential OrbMol-v2 found likeliest. Saddles have transition-state theory's rates, and bonds that break without one a ceiling, from rejoining at every collision. The rates are for 10 Pa of the vapour in 100 Pa of N2, and are forward ones alone, so less is lost where the products rejoin. Surfaces, chains and routes of several steps aren't counted, and can be far faster. Against 5 measured rates of silanes' and aluminium alkyls' eliminations at high pressure, the rates were off by a mean factor of 18.1 in ωB97M-V, 19.8 in PBE0-D3(BJ) and 86.0 in r²SCAN-D4. As free-energy barriers, in ωB97M-V, 8 differences between them of over 0.2 eV (0.68 on average) were 29% off, and 100% had the right sign. So ωB97M-V missed our pass mark (tenfold, with differences under 50% off and 85% right in sign). No transition metal's rate was checked, nor the slowing at low pressure. These rates aren't in the simulation.", "NiCl2": {"fastest_at_400_°C": "NiCl2 → NiCl + Cl", "doubts": ["These are the rates of the route through single NiCl2 alone, and neither the vapour's rate nor a ceiling on it: at 300 °C it's mostly oligomers, which may decompose far faster by themselves."], "log10 of the calculated channels' forward rate per second at 200, 300 and 400 °C": {"ωB97M-V": [-29.8, -21.9, -16.8], "PBE0-D3(BJ)": [-31.4, -23.2, -17.9], "r²SCAN-D4": [-35.1, -26.2, -20.6], "ωB97M(2)": [-28.6, -20.9, -16.0], "CCSD(T)": [-32.5, -24.1, -18.7]}, "notes_on_the_results": {"doubts": ["The splitting of Ni2Cl4 isn't counted as decomposition. In ωB97M-V, under 0.1% of the formula units in 10 Pa are single NiCl2 at 100 °C, and 96.7% at 400 °C. The total lacks their reactions with each other, and the oligomers' own channels."]}}, "SiH4": {"fastest_at_400_°C": "SiH4 → SiH2 + H2", "doubts": ["This molecule is one of the check's. At 837 °C and high pressure, ωB97M-V's rate for single molecules is 7.4 times too slow."], "log10 of the calculated channels' forward rate per second at 200, 300 and 400 °C": {"ωB97M-V": [-13.9, -9.4, -6.3], "PBE0-D3(BJ)": [-14.8, -10.2, -6.9], "r²SCAN-D4": [-15.2, -10.5, -7.2], "ωB97M(2)": [-14.9, -10.2, -7.0], "CCSD(T)": [-14.4, -9.8, -6.7]}}, "H2": {"fastest_at_400_°C": "H2 → 2 H", "log10 of a ceiling on the calculated channels' forward rate per second at 200, 300 and 400 °C": {"ωB97M-V": [-39.8, -31.6, -25.8], "PBE0-D3(BJ)": [-38.0, -30.1, -24.5], "r²SCAN-D4": [-39.4, -31.3, -25.6], "ωB97M(2)": [-39.8, -31.6, -25.8], "CCSD(T)": [-40.2, -31.9, -26.1]}}}}, "simulated_growth": {"about": "Simulated every 25 °C. Growth is the metal's atoms a nm² in the last cycle, and counts from 0.15. It's unlimited, as in chemical vapour deposition, if it's over 30 or if a dose of the precursor by itself still deposits over a quarter as much after 200 to 1,900 s of it, on the shared steps, which lack any traps or routes that this cycle's add. That deposit may then still be changing, by tenfold or more. What one reactant deposits otherwise is named at about that share, and etching is a net loss of the metal. Such rates assume an endless supply of gas. Self-limited growth needn't be saturated, since the cycle may clear the residues that stop a reactant by itself. A window is where growth is self-limited, the metal's share of the deposit is within 9 at.% of the film's, the precursor doesn't go on depositing with its residues, and no foreign solid is named. One is named only if it's favoured at the end of every dose (in unlimited growth, of the precursor's), among the elements and the incomplete set of compounds, nearly all binary, that were calculated. The face also has to hold over one atom a nm² of each of its foreign elements, even if only in whole ligands, so a solid may be favoured within a window too. Of several, the one that gains most for each of its atoms is named, though another may be more stable. All four functionals put every checked deposition from a halide, a carbonyl or RuO4 too far uphill, by about half of its enthalpy's mean size, so a lack of growth, or etching, may be false even where they agree.", "doubt": "For this halide the functionals may err downhill. rev-vdW-DF2's enthalpy of NiCl2(g) → Ni(s) + Cl2(g) at 25 °C is 0.29 eV, 63% under CCSD(T)'s 0.78 (which uses the metal's measured sublimation), and optB88-vdW's is near it. So their growth, above all by the precursor alone, may be false or begin too cold. Any metal from the precursor by itself grows at this compound face's rates, though it would soon cover the face, so such growth may be false. In rev-vdW-DF2 NiCl2's dose is over 10,000 times its vapour pressure at 50 to 275 °C, so it would probably just condense there. The model doesn't let it, so any growth there may be false. In rev-vdW-DF2 at 50 to 400 °C a dose converts or removes nearly all of the main solid in the one layer within reach, so with a deeper reach it might go on. Near or below the simulated amounts of Ni*, DFT's layers rebuild the face or react, so their saturation is unsure, and a real face may go on reacting.", "rev-vdW-DF2": {"outcomes": {"50 to 225 °C": "self-limited growth, off the film's composition; a dose converts or removes nearly all of the main solid within reach, so the amounts may depend on that assumed depth", "250 to 300 °C": "unlimited growth, off the film's composition, with solid NiCl2 favoured; a dose converts or removes nearly all of the main solid within reach, so the amounts may depend on that assumed depth", "325 to 650 °C": "unlimited growth, off the film's composition; a dose converts or removes nearly all of the main solid within reach, so the amounts may depend on that assumed depth"}, "°C": [100, 200, 250, 300, 350, 400], "Ni in a cycle": [26, 28, 31, 40, 54, 58], "Si in a cycle": [41, 52, 56, 62, 81, 110, 120], "Ni from the precursor alone": [0.006, 0.089, 0.76, 3.0, 6.7, 11, 16]}, "r²SCAN+rVV10": {"outcomes": {"50 °C": "self-limited growth; a dose converts or removes nearly all of the main solid within reach, so the amounts may depend on that assumed depth", "75 to 275 °C": "self-limited growth, off the film's composition; a dose converts or removes nearly all of the main solid within reach, so the amounts may depend on that assumed depth", "300 °C": "unlimited growth, off the film's composition, with solid NiCl2 favoured; a dose converts or removes nearly all of the main solid within reach, so the amounts may depend on that assumed depth", "325 to 650 °C": "unlimited growth, off the film's composition; a dose converts or removes nearly all of the main solid within reach, so the amounts may depend on that assumed depth"}, "°C": [100, 200, 250, 300, 350, 400], "Ni in a cycle": [21, 23, 26, 33, 42, 43], "Si in a cycle": [41, 46, 52, 57, 66, 85, 86], "Ni from the precursor alone": [0, 0, 0.024, 0, 0, 0, 0]}, "optB88-vdW": {"outcomes": {"50 to 75 °C": "self-limited growth; a dose converts or removes nearly all of the main solid within reach, so the amounts may depend on that assumed depth", "100 to 225 °C": "self-limited growth, off the film's composition; a dose converts or removes nearly all of the main solid within reach, so the amounts may depend on that assumed depth", "250 to 300 °C": "unlimited growth, off the film's composition, with solid NiCl2 favoured; a dose converts or removes nearly all of the main solid within reach, so the amounts may depend on that assumed depth", "325 to 650 °C": "unlimited growth, off the film's composition; a dose converts or removes nearly all of the main solid within reach, so the amounts may depend on that assumed depth"}, "°C": [100, 200, 250, 300, 350, 400], "Ni in a cycle": [23, 26, 25, 32, 42, 43, 44], "Si in a cycle": [46, 51, 50, 63, 83, 86, 87], "Ni from the precursor alone": [0, 0.016, 0.068, 0.3, 0.74, 2.3]}, "RPBE": {"outcomes": {"50 °C": "self-limited growth, off the film's composition", "75 to 150 °C": "self-limited growth; a dose converts or removes nearly all of the main solid within reach, so the amounts may depend on that assumed depth", "175 to 650 °C": "self-limited growth, off the film's composition; a dose converts or removes nearly all of the main solid within reach, so the amounts may depend on that assumed depth"}, "°C": [100, 200, 250, 300, 350, 400], "Ni in a cycle": [14, 14, 15, 19, 22, 22, 23], "Si in a cycle": [15, 37, 44, 44, 46], "Ni from the precursor alone": [-0.0098, -0.24, 0, 0, 0, 0, 0]}, "rev-vdW-DF2, if every adsorbate crowds every other": {"50 to 150 °C": "no growth of NiSi, with solid NiCl2 favoured", "175 to 225 °C": "unlimited growth, off the film's composition, with solid NiCl2 favoured", "250 to 275 °C": "self-limited growth, off the film's composition; a dose converts or removes nearly all of the main solid within reach, so the amounts may depend on that assumed depth", "300 °C": "unlimited growth, off the film's composition, with solid NiCl2 favoured; a dose converts or removes nearly all of the main solid within reach, so the amounts may depend on that assumed depth", "325 to 650 °C": "unlimited growth, off the film's composition; a dose converts or removes nearly all of the main solid within reach, so the amounts may depend on that assumed depth"}, "rev-vdW-DF2, if a metal atom can join or leave the film with one halogen, as at a kink": {"50 to 225 °C": "self-limited growth, off the film's composition; a dose converts or removes nearly all of the main solid within reach, so the amounts may depend on that assumed depth", "250 to 300 °C": "unlimited growth, off the film's composition, with solid NiCl2 favoured; a dose converts or removes nearly all of the main solid within reach, so the amounts may depend on that assumed depth", "325 to 650 °C": "unlimited growth, off the film's composition; a dose converts or removes nearly all of the main solid within reach, so the amounts may depend on that assumed depth"}}, "one_simulated_cycle": {"about": "Only the largest amounts are given.", "doses": [{"dose": "NiCl2", "gases_given_off_less_taken_up": {"[NiCl2]2(g)": -12, "SiCl4(g)": 9.1, "SiCl2(g)": 4.9, "NiCl2(g)": -0.97, "SiHCl3(g)": 0.62, "Cl2(g)": 0.28}, "left_after_its_purge": {"Ni*": 7.0, "NiCl2*": 3.4, "Cl*": 1.9, "SiCl3*": 0.62}, "change_in_solids": {"Ni3Si(s)": 6.3, "NiSi2(s)": -5.0, "Ni(s)": 0.12, "Ni31Si12(s)": 0.052}}, {"dose": "SiH4", "gases_given_off_less_taken_up": {"H2(g)": 140, "SiH4(g)": -69, "SiCl2(g)": 0.78, "SiH2Cl2(g)": 0.11, "HCl(g)": 0.022, "SiHCl3(g)": 0.0067}, "left_after_its_purge": {"Si*": 10, "Cl*": 5.2, "SiCl*": 2.2, "H*": 0.49}, "change_in_solids": {"NiSi2(s)": 31, "Ni3Si(s)": -6.3, "Ni(s)": -0.12, "Ni31Si12(s)": -0.052}}, {"dose": "H2", "gases_given_off_less_taken_up": {"H2(g)": -0.14, "HCl(g)": 0.067, "SiH2Cl2(g)": 0.045, "SiCl2(g)": 0.0066}, "left_after_its_purge": {"Si*": 10, "Cl*": 5.2, "SiCl*": 2.0, "H*": 0.62}, "change_in_solids": {}}]}, "simulated_window_up_to_400_°C": {"rev-vdW-DF2": "none", "r²SCAN+rVV10": "50 °C", "optB88-vdW": "50 to 75 °C", "rev-vdW-DF2, if every adsorbate crowds every other": "none", "rev-vdW-DF2, if a metal atom can join or leave the film with one halogen, as at a kink": "none", "self-limited growth, without the window's other conditions": {"rev-vdW-DF2": "50 to 225 °C", "r²SCAN+rVV10": "50 to 275 °C", "optB88-vdW": "50 to 225 °C"}}}